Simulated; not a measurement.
{"material": "P6/mmm YB₂(10-11) on Im-3m V(110)", "family": "joints between two conductors", "design": {"substrate": "V", "film": "YB2", "fit": 1}, "method": "One abrupt interface between two stoichiometric slabs in vacuum, at 0 K, with the film strained to the substrate. Indices are on the axes of each space group's standard setting. Each crystal was relaxed beforehand in r²SCAN+rVV10 in VASP. The learned potential PET-MAD ranked its faces and endings, and with D3 chose the arrangement, and but for magnetic metals and some other magnets set the film's thinning and inner displacements and each slab's far face, which DFT holds as they are. r²SCAN+rVV10 in our DFT code (PAW, 480 eV, dipole correction) relaxed up to 6 Å on each side of the interface, and the same atoms of each slab alone, for up to three pairs of endings. The values are those of the pair with the highest work of separation less the cost of its two cuts, which is the potential's less what the bare slabs gain in DFT.", "check_against_measurements": {"summary": "The works were compared with published values for 30 pairs. The 6 pairs of solid elements, whose values rest on estimated surface energies, were 0.27 J/m² off (root mean square), but the 24 of a metal on a carbide, nitride or boride, mostly measured as liquid drops and then raised by 28% (the median by which the solid metals' calculated surface energies exceed their liquids' measured surface tensions), were 1.3 J/m² too high on average, and their differences hardly beat predicting none (1.15 against 1.26 J/m²). The work functions of 41 faces, nearly all of elements, were 0.31 eV off, and 0.11 eV too low on average. Works between other compounds, and the distance, are unchecked. About a fifth of the library was added after this comparison: most of its magnets, ordered alloys and semimetals, every crystal of over 24 atoms, and those with Pr, Nd or a noble gas.", "properties": {"work of separation": {"bar": "missed, with an error in a change of 1.18 J/m², against a bar of 0.45 and 1.44 for predicting no change", "least_change_taken_as_resolved": "1.45 J/m²"}, "contact potential": {"bar": "missed, with an error in a change of 0.41 eV, against a bar of 0.30 and 0.82 for predicting no change", "least_change_taken_as_resolved": "0.45 eV"}}}, "warnings": ["V is taken to have no magnetic order, and so has no spin here, whether or not r²SCAN would give it a moment.", "Nothing tests how far the two crystals would react in time, or whether this interface could be grown. Other faces, endings or oxygen contents can give very different values."], "caution": "Some of these results are doubtful; see the notes after them.", "substrate": {"formula": "V", "space_group": "Im-3m", "lattice_lengths_A": [2.979, 2.979, 2.979], "face": "(110)", "cells_in_the_ending": 1, "outer_planes_before_relaxing": "V, V at 2.1 Å", "bare_work_function_eV": 4.95}, "film": {"formula": "YB2", "space_group": "P6/mmm", "lattice_lengths_A": [3.296, 3.296, 3.86], "face": "(10-11)", "cells_in_the_ending": 1, "outer_planes_before_relaxing": "B, Y at 0.4 Å, B at 0.8 Å, B at 2.3 Å", "on_the_relaxed_bare_face": "each element's outermost atom lies at a depth of 0.0 Å for B and 0.5 Å for Y", "note": "The lattice lengths are the unstrained crystal's, and the bare levels the strained film's.", "bare_work_function_eV": 4.11}, "fit": "4 cells of YB₂(10-11) on 10 of V(110), with [11-2-3] along [1-1-1], in 62.7 Å² and 132 atoms; the film is strained by +1.7% and −2.5% in the plane and +0.2% along its normal", "values": {"work_of_separation_J_per_m2": 4.3, "shortest_distance_across_A": 2.17, "contact_potential_eV": -0.84}, "standard_errors": {}, "definitions": {"work_of_separation_J_per_m2": "The energy to part the interface into two relaxed slabs, with the film still strained.", "shortest_distance_across_A": "The shortest distance between an atom of the substrate and one of the film.", "contact_potential_eV": "The film's work function less the substrate's, on the bare faces that join."}, "search": ["the learned potential PET-MAD, with D3's dispersion, relaxed 32 placings, and has a work of separation of 4.48 J/m² for this one", "YB₂ ends, before relaxing and in one cell of its face, in B, Y at 0.4 Å, B at 0.8 Å, B at 2.3 Å"], "other_endings": [], "bonding": "shortest distance across 2.17 Å (B–V, the film's atom first); contacts within 1.17 times their covalent radii and 0.7 Å of both atoms' shortest: B–V 35.1 per nm² at 2.17–2.57 Å, Y–V 6.4 per nm² at 2.85–2.93 Å", "structure": {"cell_A": [[5.16, 0.0, 0.0], [0.86, 12.161, 0.0], [0.0, 0.0, 38.4]], "symbols": "V V V V V V V V V V V V V V V V V V V V V V V V V V V V V V V V V V V V V V V V V V V V V V V V V V V V V V V V V V V V B Y B B Y B B Y B B Y B B Y B B Y B B Y B B Y B B Y B B Y B B Y B B Y B B Y B B Y B B Y B B Y B B Y B B Y B B Y B B Y B B Y B B Y B B Y B B Y B", "substrate_atoms": 60, "positions_from_the_learned_potential_A": [[0.86, 1.2, 6.94], [0.86, 12.15, 8.91], [0.86, 1.21, 11.04], [5.16, 0.01, 13.16], [0.86, 1.2, 15.32], [0.88, 12.05, 17.51], [3.44, 1.2, 6.94], [3.44, 12.15, 8.91], [3.44, 1.21, 11.04], [2.59, 0.01, 13.16], [3.45, 1.2, 15.31], [3.4, 12.04, 17.33], [2.58, 3.64, 6.94], [1.72, 2.42, 8.91], [2.58, 3.65, 11.04], [1.72, 2.41, 13.15], [2.56, 3.6, 15.22], [1.73, 2.38, 17.28], [1.72, 6.07, 6.94], [0.86, 4.86, 8.91], [1.72, 6.08, 11.04], [0.85, 4.84, 13.11], [1.69, 6.05, 15.18], [0.78, 4.95, 17.28], [5.16, 3.64, 6.94], [4.3, 2.42, 8.91], [5.16, 3.65, 11.04], [4.31, 2.41, 13.15], [5.16, 3.61, 15.25], [4.36, 2.49, 17.58], [4.3, 6.07, 6.94], [3.44, 4.86, 8.91], [4.3, 6.08, 11.04], [3.43, 4.84, 13.12], [4.27, 6.05, 15.16], [3.36, 4.84, 17.2], [3.44, 8.5, 6.94], [2.58, 7.29, 8.91], [3.44, 8.51, 11.04], [2.58, 7.29, 13.1], [3.4, 8.5, 15.21], [2.62, 7.24, 17.34], [2.58, 10.93, 6.94], [1.72, 9.72, 8.91], [2.58, 10.94, 11.04], [1.71, 9.75, 13.13], [2.57, 10.96, 15.26], [1.61, 9.59, 17.23], [0.86, 8.5, 6.94], [5.16, 7.29, 8.91], [0.86, 8.51, 11.04], [5.15, 7.29, 13.11], [0.83, 8.5, 15.15], [5.15, 7.29, 17.19], [5.16, 10.93, 6.94], [4.3, 9.72, 8.91], [5.16, 10.94, 11.04], [4.28, 9.75, 13.12], [5.13, 10.93, 15.27], [4.13, 9.65, 17.35], [0.67, 1.45, 31.43], [3.23, 2.29, 31.46], [0.65, 3.14, 30.99], [2.94, 0.5, 29.4], [0.3, 1.33, 28.98], [2.9, 2.18, 28.7], [3.99, 2.55, 27.1], [1.41, 3.4, 26.73], [5.07, 1.2, 26.36], [1.01, 1.57, 24.81], [3.58, 2.42, 24.43], [0.98, 3.25, 24.06], [3.18, 0.6, 22.58], [0.67, 1.45, 22.0], [3.09, 2.27, 21.96], [4.97, 2.85, 19.68], [3.4, 0.67, 19.92], [0.7, 1.47, 19.14], [4.76, 4.49, 31.43], [2.15, 5.33, 31.46], [4.73, 6.18, 30.99], [1.87, 3.54, 29.4], [4.39, 4.37, 28.98], [1.82, 5.22, 28.7], [2.92, 5.59, 27.1], [5.5, 6.44, 26.73], [3.99, 4.24, 26.36], [5.09, 4.61, 24.81], [2.51, 5.46, 24.43], [5.06, 6.3, 24.07], [2.12, 3.63, 22.57], [4.76, 4.48, 22.02], [2.06, 5.31, 21.94], [4.1, 6.01, 18.84], [2.32, 3.74, 19.85], [4.81, 4.41, 19.07], [3.68, 7.53, 31.43], [1.08, 8.37, 31.46], [3.65, 9.22, 30.99], [0.79, 6.58, 29.4], [3.31, 7.41, 28.98], [0.75, 8.26, 28.7], [1.84, 8.63, 27.1], [4.42, 9.48, 26.73], [2.92, 7.28, 26.36], [4.01, 7.65, 24.81], [1.43, 8.5, 24.43], [3.98, 9.34, 24.07], [1.01, 6.67, 22.55], [3.67, 7.55, 22.01], [0.96, 8.36, 21.95], [2.8, 8.95, 19.07], [1.3, 6.76, 19.87], [3.96, 7.72, 19.1], [2.61, 10.57, 31.43], [5.16, 11.41, 31.46], [1.72, 0.1, 30.99], [4.88, 9.62, 29.4], [2.24, 10.45, 28.98], [4.83, 11.3, 28.7], [5.93, 11.67, 27.1], [2.49, 0.36, 26.73], [1.84, 10.32, 26.36], [2.94, 10.69, 24.81], [5.52, 11.54, 24.43], [2.05, 0.22, 24.07], [5.1, 9.71, 22.57], [2.57, 10.59, 22.02], [5.0, 11.38, 21.97], [1.77, 12.02, 19.57], [5.38, 9.81, 19.89], [2.64, 10.67, 18.97]], "relaxed_positions_A": [[0.86, 1.2, 6.94], [0.86, 12.15, 8.91], [0.86, 1.21, 11.04], [5.12, 0.03, 13.16], [0.81, 1.27, 15.24], [0.68, 12.17, 17.29], [3.44, 1.2, 6.94], [3.44, 12.15, 8.91], [3.44, 1.21, 11.04], [2.55, 0.02, 13.16], [3.39, 1.24, 15.27], [3.23, 12.19, 17.39], [2.58, 3.64, 6.94], [1.72, 2.42, 8.91], [2.58, 3.65, 11.04], [1.71, 2.42, 13.15], [2.56, 3.66, 15.19], [1.68, 2.54, 17.26], [1.72, 6.07, 6.94], [0.86, 4.86, 8.91], [1.72, 6.08, 11.04], [0.84, 4.87, 13.08], [1.73, 6.11, 15.18], [0.86, 5.04, 17.26], [5.16, 3.64, 6.94], [4.3, 2.42, 8.91], [5.16, 3.65, 11.04], [4.29, 2.42, 13.12], [5.14, 3.68, 15.19], [4.27, 2.47, 17.47], [4.3, 6.07, 6.94], [3.44, 4.86, 8.91], [4.3, 6.08, 11.04], [3.44, 4.86, 13.1], [4.31, 6.11, 15.13], [3.4, 4.84, 17.18], [3.44, 8.5, 6.94], [2.58, 7.29, 8.91], [3.44, 8.51, 11.04], [2.59, 7.33, 13.12], [3.43, 8.55, 15.25], [2.73, 7.32, 17.36], [2.58, 10.93, 6.94], [1.72, 9.72, 8.91], [2.58, 10.94, 11.04], [1.7, 9.78, 13.18], [2.53, 11.01, 15.3], [1.7, 9.74, 17.39], [0.86, 8.5, 6.94], [5.16, 7.29, 8.91], [0.86, 8.51, 11.04], [5.17, 7.33, 13.12], [0.87, 8.58, 15.21], [5.28, 7.38, 17.24], [5.16, 10.93, 6.94], [4.3, 9.72, 8.91], [5.16, 10.94, 11.04], [4.28, 9.77, 13.16], [5.1, 10.98, 15.24], [4.21, 9.76, 17.37], [0.78, 1.35, 31.48], [3.34, 2.19, 31.51], [0.75, 3.04, 31.04], [3.05, 0.4, 29.45], [0.41, 1.24, 29.03], [3.01, 2.09, 28.75], [4.1, 2.45, 27.15], [1.52, 3.3, 26.78], [5.18, 1.11, 26.41], [1.11, 1.47, 24.86], [3.69, 2.32, 24.48], [1.07, 3.15, 24.11], [3.22, 0.48, 22.64], [0.71, 1.34, 22.03], [3.16, 2.16, 22.01], [5.17, 2.77, 19.47], [3.52, 0.6, 19.94], [0.8, 1.34, 18.96], [4.87, 4.39, 31.48], [2.26, 5.23, 31.51], [4.84, 6.08, 31.04], [1.97, 3.44, 29.45], [4.49, 4.28, 29.03], [1.93, 5.13, 28.75], [3.03, 5.49, 27.15], [5.61, 6.34, 26.78], [4.1, 4.15, 26.41], [5.2, 4.52, 24.86], [2.62, 5.36, 24.48], [5.16, 6.19, 24.11], [2.16, 3.52, 22.64], [4.83, 4.36, 22.04], [2.12, 5.2, 21.99], [4.24, 5.96, 18.85], [2.48, 3.66, 19.91], [4.92, 4.36, 19.0], [3.79, 7.43, 31.48], [1.19, 8.27, 31.51], [3.76, 9.12, 31.04], [0.9, 6.48, 29.45], [3.42, 7.32, 29.03], [0.86, 8.17, 28.75], [1.95, 8.53, 27.15], [4.53, 9.38, 26.78], [3.03, 7.19, 26.41], [4.12, 7.56, 24.86], [1.54, 8.4, 24.48], [4.08, 9.23, 24.11], [1.08, 6.55, 22.63], [3.75, 7.42, 22.04], [1.04, 8.23, 22.01], [2.97, 8.89, 19.16], [1.43, 6.67, 19.9], [4.08, 7.63, 19.16], [2.72, 10.47, 31.48], [5.27, 11.31, 31.51], [1.83, 0.0, 31.04], [4.98, 9.52, 29.45], [2.34, 10.36, 29.03], [4.94, 11.21, 28.75], [6.04, 11.57, 27.15], [2.6, 0.26, 26.78], [1.95, 10.23, 26.41], [3.05, 10.6, 24.86], [5.63, 11.44, 24.48], [2.15, 0.12, 24.12], [5.16, 9.6, 22.65], [2.66, 10.46, 22.04], [5.09, 11.28, 22.02], [1.87, 11.84, 19.26], [5.5, 9.72, 19.98], [2.95, 10.57, 19.12]], "largest_force_eV_per_A": 0.063}, "notes_on_the_results": {"warnings": ["The joined cell has rearranged, moving an atom of B in YB₂ by 1.7 Å, and another search could end elsewhere."]}, "run_times": ["structure search with the learned potential PET-MAD and D3 (132 atoms): 270 s on 16 vCPUs (AMD EPYC).", "r²SCAN+rVV10 relaxation of a slab in our DFT code, 3 runs (60 to 132 atoms): 71 to 640 s each on 16 vCPUs (Intel Xeon).", "r²SCAN+rVV10 single point of a slab in our DFT code, 3 runs (60 to 132 atoms): 63 to 411 s each on 16 vCPUs (Intel Xeon)."]}